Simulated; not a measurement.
{"formula": "C9H7FN2O", "space_group": "P2_12_12_1", "property": "refractive index and optical absorption", "method": {"name": "r²SCAN+rVV10 by independent particles, moved to HSE06's gap, without excitons, local fields, phonons or spin–orbit coupling", "program": "dft", "known_error": "In our tests on three crystals of molecules or rare-gas atoms the refractive index was 6 to 9% too high, partly because their relaxed cells are denser than the measured ones."}, "notes": ["Local fields, which are strong in a molecule or a molecular ion, would lower the index most along its bonds, and can halve the birefringence, though they hardly changed a carbonate's.", "The onsets rest on HSE06's gap, which is too narrow in such crystals, and leave out excitons, which lower a real edge and so take back much of that error, or reverse it. In our two tests, that gap lay 0.3 and 0.4 eV above the measured edge of absorption.", "The remaining notes are on the crystal's structure and ground state.", "In a crystal of molecules, the gap in r²SCAN+rVV10 was typically 35 to 45% narrower than by G₀W₀ in our tests."], "structure": {"cell": {"a": 3.658, "b": 10.49, "c": 19.12}, "sites": [["C", "4a", -0.0408, 0.0739, 0.1071], ["C", "4a", 0.0166, 0.4834, 0.0628], ["C", "4a", 0.0759, 0.6929, 0.4227], ["C", "4a", 0.0627, 0.6142, 0.0572], ["C", "4a", 0.0836, 0.2776, 0.1258], ["C", "4a", 0.1305, 0.4152, 0.1218], ["C", "4a", 0.1667, 0.3847, 0.6732], ["C", "4a", 0.2207, 0.6764, 0.1133], ["C", "4a", 0.2066, 0.5164, 0.6772], ["H", "4a", 0.0263, 0.1662, 0.4886], ["H", "4a", 0.1239, 0.4809, 0.4107], ["H", "4a", 0.115, 0.9329, 0.4797], ["H", "4a", 0.043, 0.3328, 0.716], ["H", "4a", 0.127, 0.6679, 0.7299], ["H", "4a", 0.2049, 0.7152, 0.4718], ["H", "4a", 0.2175, 0.0218, 0.2027], ["O", "4a", 0.0831, 0.5747, 0.7357], ["N", "4a", 0.1278, 0.0899, 0.169], ["N", "4a", 0.2067, 0.2127, 0.1815], ["F", "4a", 0.2711, 0.8046, 0.1096]], "relaxed_in": "r²SCAN+rVV10", "starting_structure": "a measured one from the Crystallography Open Database"}, "values": {"refractive_index_at_long_wavelengths": 1.83, "electronic_permittivity": 3.33, "refractive_index_at_589_nm": 1.88, "refractive_index_at_589_nm_by_polarisation": {"along a": 1.61, "along b": 2.12, "along c": 1.89}, "birefringence_at_long_wavelengths": 0.436, "birefringence_at_589_nm": 0.504, "abbe_number": 19, "onset_of_direct_absorption_at_1_per_μm_eV": 4.41, "onset_above_band_gap_eV": 0.26, "onset_of_direct_absorption_at_10_per_μm_eV": 4.41, "direct_absorption_at_589_nm_per_μm": 0, "efficiency_of_an_ideal_solar_cell_0.5_μm_thick_by_direct_absorption_percent": 0.0}, "ground_state": {"method": "r²SCAN+rVV10", "program": "dft", "energy_above_hull_meV_per_atom": 292, "magnetic_order": "none"}, "notes_on_the_results": {"notes": ["Every transition is moved up by 0.76 eV, which makes the least direct gap 4.41 eV, as in HSE06. The band gap in HSE06 is 4.15 eV, and without phonons nothing is absorbed between the two.", "The transition across r²SCAN+rVV10's least direct gap, at Γ, is weak: its Kane energy 2|p|²/m is 0.99 eV, as a mean over polarisations (0.09 along a, 2.9 along b and 0.00 along c). Several states lie at each end, and the Kane energy is summed over those at one end. The first transition at that point whose mean Kane energy is 1 eV or more lies 0.09 eV higher. But absorption is strong just above that gap, so the transition across the least direct gap doesn't describe the edge.", "Some polarisation reaches 1 per μm at 4.41 eV, and at 4.50 eV all of them do, a spread of 0.09 eV. By axis, it is first reached at 4.41 eV along a, 4.41 eV along b and 4.50 eV along c.", "Up to 11 eV, the mean ε₂, smoothed by 0.1 eV, has 5 peaks, of which the lowest in energy and the most prominent are 4.9 at 4.8 eV, 5.2 at 5.4 eV, 5.2 at 5.9 eV and 2.6 at 7.0 eV.", "The remaining notes are on the crystal's structure and ground state.", "Its volume ends 7% smaller than in the measured structure from which it began. The calculation leaves out thermal and zero-point expansion."]}, "run_times": {"this_property": ["HSE06 single point with band energies (80 atoms, 10 k-points, bands at 6 k-points): 74 s on 32 vCPUs (Intel Xeon).", "r²SCAN+rVV10 single point with independent-particle optics (80 atoms, 24 k-points, 316 bands, k·p interpolation between the k-points): 1.7 min on 16 vCPUs (Intel Xeon).", "r²SCAN+rVV10 single point with independent-particle optics (80 atoms, 24 k-points, 1 k-point for the optics, 117 empty bands): 48 s on 16 vCPUs (Intel Xeon).", "Together these used 79 vCPU-minutes."]}}